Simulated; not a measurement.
{"formula": "Sc3NiAg", "space_group": "Fmmm", "property": "Bader charges", "method": {"name": "r²SCAN, with Bader's analysis of the density", "program": "our DFT code", "known_error": "In our tests on over 100 crystals, our DFT code's and VASP's mean charges of an element differed by 0.01 e in the median, and by about 0.3 e at most, in perchlorates, where our DFT code's match a calculation with all the electrons."}, "notes": ["Sites are numbered by element in the order of the structure's list, and are given only where an element's atoms differ by 0.05 e or more.", "A Bader charge is not an oxidation state: in a salt it's usually smaller, and in an alloy it also counts how the atoms share the space.", "Our own script averages the atoms' charges, and gives any maximum of the density on a bond between two like atoms of a non-metal or metalloid to those atoms.", "Electrons between the atoms, as in an electride, count as an atom's unless the density has a maximum there."], "values": {"mean_charges_e": {"Sc": 1.37, "Ni": -2.38, "Ag": -1.73}, "charges_of_unlike_sites_e": {"Sc1": 1.41, "Sc2": 1.35}, "mean_basin_volumes_Å3": {"Sc": 13.2, "Ni": 27.4, "Ag": 30.9}}, "structure": {"cell": {"a": 5.928, "b": 8.872, "c": 14.917}, "sites": [["Sc", "8i", 0, 0, 0.1994], ["Sc", "16m", 0, 0.1902, 0.392], ["Ni", "8f", 0.25, 0.25, 0.25], ["Ag", "8g", 0.219, 0, 0]], "relaxed_in": "r²SCAN", "starting_structure": "a calculated one from the Alexandria database"}, "ground_state": {"method": "r²SCAN", "program": "our DFT code", "energy_above_hull_meV_per_atom": 87, "magnetic_order": "none"}, "run_times": {"this_property": ["Our DFT code, r²SCAN single point with Bader charges (10 atoms, 504 k-points): 89 s on 4 vCPUs (Intel Xeon)."]}}